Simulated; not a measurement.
{"formula": "Y2Rh5CuSi2", "space_group": "P4/mbm", "property": "relaxed structure and formation energy", "method": {"name": "r²SCAN", "program": "dft", "known_error": "On alloys and other crystals with few anions or none in our tests, it missed measured formation enthalpies by 0.05 eV per atom and volumes by 1.5% on average. Its competing phases and elements may have used any of our builds. Put on one zero, their energies agreed within 0.13 meV per atom in nine of ten, but about one magnetic run in fifty ended in another state."}, "notes": ["A learned potential took the relaxation's first steps, and DFT finished it. No distortion of lower symmetry was looked for, except any that an order of spins or orbitals brings, so the crystal may be unstable against one.", "The hull is built from a list of measured and predicted phases of these elements, in the same method. Most of those were relaxed by a learned potential and then loosely by DFT, which in a few left the potential's cell as it was.", "In our tests the cohesive energies of 22 transition metals missed by 0.4 eV per atom on average, and a compound carries its elements' errors in proportion.", "The states at the Fermi level are averaged over about 0.1 eV.", "A label such as Rh1 counts that element's sites, in the structure's order.", "The formation energy is relative to hcp Y (ferromagnetic in r²SCAN, unlike the real metal; the moments lower that metal by about 40 meV per Y atom), fcc Rh, fcc Cu and diamond Si.", "Our list of phases has no other structure of this formula, so none was compared."], "values": {"formation_energy_eV_per_atom": -0.851, "energy_above_hull_meV_per_atom": 60, "cohesive_energy_eV_per_atom": 5.72, "band_gap_eV": 0.0, "states_at_fermi_level_per_eV_per_atom": 0.36, "unenhanced_sommerfeld_coefficient_mJ_per_K2_per_mol_of_atoms": 0.85, "density_g_per_cm3": 8.53, "volume_Å3_per_atom": 15.8, "magnetic_order": "none", "dimensions_of_bonding": 3, "is_polar": false, "nearest_neighbours_Å": {"Rh–Si": 2.39, "Rh–Cu": 2.72, "Y–Si": 2.73}, "neighbours": {"Y": "3 Si (1 at 2.73 and 2 at 2.94 Å), 10 Rh (2 at 2.92, 4 at 3.04 and 4 at 3.10 Å) and 2 Y at 3.38 Å", "Rh1": "4 Si at 2.42 Å, 4 Rh at 2.88 Å and 4 Y at 2.92 Å", "Rh2": "2 Si at 2.39 Å (90° apart), 2 Cu at 2.72 Å, 4 Rh (1 at 2.88, 2 at 3.01 and 1 at 3.05 Å) and 4 Y (2 at 3.04 and 2 at 3.10 Å)", "Cu": "8 Rh at 2.72 Å [cube]", "Si": "6 Rh (4 at 2.39 and 2 at 2.42 Å) and 3 Y (1 at 2.73 and 2 at 2.94 Å)"}, "shortest_distances_of_other_pairs_Å": {"Cu–Cu": 3.38, "Si–Si": 3.38, "Y–Cu": 3.57, "Cu–Si": 3.81}, "lowest_mixture_of_other_formulas": [{"formula": "YRh3Si2", "space_group": "Imma", "share_of_atoms": 0.6, "formation_energy_eV_per_atom": -1.132, "structure_is_from": "the Materials Project"}, {"formula": "YRh2", "space_group": "Fd-3m", "share_of_atoms": 0.3, "formation_energy_eV_per_atom": -0.774, "structure_is_from": "the Materials Project"}, {"formula": "Cu", "share_of_atoms": 0.1}], "energy_above_that_mixture_meV_per_atom": 60}, "structure": {"cell": {"a": 9.663, "c": 3.385}, "sites": [["Y", "4g", 0.1737, 0.6737, 0], ["Rh", "2c", 0, 0.5, 0.5], ["Rh", "8j", 0.0676, 0.2093, 0.5], ["Cu", "2a", 0, 0, 0], ["Si", "4g", 0.3736, 0.8736, 0]], "relaxed_in": "r²SCAN", "before_relaxation": {"source": "a calculated one from the Alexandria database", "space_group": "P4/mbm", "cell": {"a": 9.75, "c": 3.415}, "sites": [["Y", "4g", 0.1737, 0.6737, 0], ["Rh", "2c", 0, 0.5, 0.5], ["Rh", "8j", 0.0671, 0.2093, 0.5], ["Cu", "2a", 0, 0, 0], ["Si", "4g", 0.3733, 0.8733, 0]]}}, "notes_on_the_results": {"notes": ["No lower state came from starting with parallel spins."]}, "run_times": {"relaxation_and_ground_state": ["The learned potential PET-MAD, first guess at the structure, which DFT may not use (20 atoms): 12 s on 4 vCPUs (AMD EPYC).", "r²SCAN single point, 4 runs (20 atoms): from 33 s (108 k-points, light settings) to 44 s (108 k-points, spin-polarised, light settings) on 4 vCPUs (Intel Xeon), summing to 2.5 min.", "r²SCAN single point (20 atoms, 288 k-points): 20 s on 16 vCPUs (Intel Xeon).", "r²SCAN relaxation, 2 runs (20 atoms): 13 s (112 k-points, 6 steps) and 21 s (288 k-points, 4 steps) on 16 vCPUs.", "r²SCAN single point with band energies (20 atoms, 144 k-points, bands at 84 k-points): 9 s on 16 vCPUs (AMD EPYC).", "Together these used 28 vCPU-minutes."]}}